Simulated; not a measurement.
{"formula": "CaLa12Ni6", "space_group": "Im-3", "property": "magnetic ground state among collinear orders", "method": {"name": "r²SCAN", "program": "dft", "known_error": "On metals with no moment on V to Ni or in an f shell in our tests, it told rightly whether a magnet has a net moment or is an antiferromagnet in 4 of 7, gave moments to 7 of 18 that have no magnetic order, and made weak magnets' moments several times too large. Its competing phases and elements may have used any of our builds. Put on one zero, their energies agreed within 0.13 meV per atom in nine of ten, but about one magnetic run in fifty ended in another state."}, "notes": ["The moments are spins alone, and a site's is that within a sphere whose radius is about 0.4 of its atom's shortest bond.", "The polarisation is averaged over about 0.1 eV."], "caution": "Some of these results are doubtful; see the notes after them.", "values": {"magnetic_order": "ferromagnetic", "kind_of_order_is_decided_in_this_method": false, "net_moment_μB_per_formula_unit": 1.65, "magnetisation_T": 0.034, "site_moments_μB": {"Ca": 0.18}, "spin_polarisation_at_fermi_level_percent": 4, "list_of_orders": [{"order": "parallel spins", "energy_meV_per_magnetic_atom": 0}, {"order": "parallel spins (0.1 μB on Ca)", "energy_meV_per_magnetic_atom": 7.4}, {"order": "spins opposed in all of the Ca–Ca pairs at 9.01 Å", "energy_meV_per_magnetic_atom": 15.4}, {"order": "no moments", "energy_meV_per_magnetic_atom": 22}]}, "structure": {"cell": {"a": 10.405}, "sites": [["Ca", "2a", 0, 0, 0], ["La", "24g", 0, 0.1864, 0.3198], ["Ni", "12e", 0.1222, 0, 0.5]], "relaxed_in": "r²SCAN", "starting_structure": "a calculated one from the Alexandria database"}, "ground_state": {"method": "r²SCAN", "program": "dft", "energy_above_hull_meV_per_atom": 22}, "notes_on_the_results": {"notes": ["By their coarse meshes of k-points, the list's energies can be several meV off.", "The magnetic order is undecided, since a rougher run with opposed spins, which are slight within the atomic spheres, ended near or below parallel spins and wasn't followed up. The values are for the lowest of the other states. DFT often gives a metal weak moments that the real one lacks, so this one's may not be real.", "No state is clearly lower than this one, of those found from five collinear starts. The list's distances and energies, per Ca, are from rougher runs with fewer k-points, on the structure relaxed from parallel spins. With the full k-points, and relaxed only where that promised a gain, the best other state lies 6.0 meV per Ca higher. Most of the moment lies outside the spheres of the atoms that count as magnetic, so these energies aren't couplings between those atoms' spins. One rougher run, whose opposed spins are slight within the atomic spheres, ended 4.0 meV per Ca above parallel spins, and isn't counted among the other states. So parallel spins may lead by less or not at all."]}}